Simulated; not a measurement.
{"formula": "KSc2F7", "space_group": "Cmmm", "property": "Seebeck coefficient against doping and temperature", "of": {"carriers": "holes"}, "method": {"name": "Boltzmann equation at a constant relaxation time, on HSE06's bands with spin–orbit coupling, as our own script fitted them to its levels and r²SCAN's", "program": "The DFT code and BoltzTraP2 26.3.1", "known_error": "In our only tests with gaps over 1 eV in r²SCAN, on three oxides and TiCoSb, whose gaps reach 2.2 eV, it fell short of all 14 measured coefficients, typically by a third."}, "notes": ["BoltzTraP2 interpolated the bands from 199 k-points that symmetry leaves distinct, and misses further points near the edges by about 1 meV.", "Each mass is that of one parabolic band with as many holes and the same conductivity or Seebeck coefficient.", "While one sign of carrier conducts, the coefficient depends on how the relaxation time changes with energy, and not on its length. The second set of values has scattering in proportion to the density of states, which in doped crystals missed measurements by more, nearly always falling short, and sometimes had the wrong sign.", "Doping only moves the Fermi level in the static crystal's bands, which is crude at 10²¹ per cm³. Phonon drag and polarons are left out, and whether the crystal can be so doped or so heated isn't calculated.", "The remaining notes are on the crystal's structure and ground state.", "The gap of a halide in r²SCAN is typically 25 to 35% too narrow, by our tests."], "caution": "Some of these results are doubtful; see the notes after them.", "structure": {"cell": {"a": 6.525, "b": 10.59, "c": 4.043}, "sites": [["K", "2a", 0, 0, 0], ["Sc", "4j", 0, 0.3068, 0.5], ["F", "2c", 0.5, 0, 0.5], ["F", "4i", 0, 0.2968, 0], ["F", "8q", 0.1893, 0.1444, 0.5]], "relaxed_in": "r²SCAN", "starting_structure": "a calculated one from the Materials Project"}, "values": {"net_doping_per_cm3": [1e+18, 1e+19, 1e+20, 1e+21], "seebeck_coefficient_microvolt_per_K": {"300 K": [804, 606, 408, 219], "600 K": [883, 684, 486, 289], "900 K": [913, 714, 516, 318]}, "seebeck_coefficient_with_scattering_by_density_of_states_microvolt_per_K": {"300 K": [723, 525, 328, 149], "600 K": [868, 670, 473, 283], "900 K": [945, 746, 548, 354]}, "seebeck_coefficient_by_axis_microvolt_per_K": {"a": {"300 K": [778, 580, 382, 189], "600 K": [842, 644, 446, 247], "900 K": [876, 678, 480, 281]}, "b": {"300 K": [924, 726, 528, 332], "600 K": [949, 750, 552, 351], "900 K": [951, 753, 554, 354]}, "c": {"300 K": [748, 550, 353, 169], "600 K": [863, 664, 467, 274], "900 K": [922, 732, 536, 341]}}, "conductivity_over_relaxation_time_1e18_per_ohm_m_s": {"300 K": [0.0043, 0.043, 0.43, 3.8], "600 K": [0.0027, 0.027, 0.27, 2.6], "900 K": [0.0022, 0.022, 0.22, 2.2]}, "conductivity_over_relaxation_time_by_axis_1e18_per_ohm_m_s": {"a": {"300 K": [0.011, 0.1, 1.0, 8.9], "600 K": [0.0049, 0.049, 0.49, 4.6], "900 K": [0.0034, 0.034, 0.34, 3.2]}, "b": {"300 K": [0.0023, 0.023, 0.23, 2.4], "600 K": [0.003, 0.03, 0.3, 3.1], "900 K": [0.0032, 0.032, 0.32, 3.2]}, "c": {"300 K": [0.00012, 0.0012, 0.012, 0.09], "600 K": [5.5e-05, 0.00055, 0.0055, 0.051], "900 K": [4.5e-05, 0.00045, 0.0045, 0.044]}}, "fermi_level_below_the_valence_band_top_eV": {"300 K": [-0.18, -0.12, -0.06, 0.0], "600 K": [-0.43, -0.31, -0.19, -0.07], "900 K": [-0.68, -0.51, -0.33, -0.14]}, "conductivity_mass_in_electron_masses": {"300 K": [6.5, 6.5, 6.6, 7.4], "600 K": [11, 11, 11, 11], "900 K": [13, 13, 13, 13]}, "seebeck_mass_in_electron_masses": {"300 K": [11, 11, 11, 11], "600 K": [10, 10, 10, 10], "900 K": [8.6, 8.6, 8.6, 8.4]}, "highest_power_factor_over_relaxation_time_1e10_W_per_m_K2_s": {"300 K": 18, "600 K": 22, "900 K": 22}, "doping_at_that_power_factor_per_cm3": {"300 K": 1e+21, "600 K": 1e+21, "900 K": 1e+21}, "seebeck_coefficient_at_that_power_factor_microvolt_per_K": {"300 K": 219, "600 K": 289, "900 K": 318}, "gap_of_these_bands_eV": 8.33}, "ground_state": {"method": "r²SCAN", "program": "dft", "energy_above_hull_meV_per_atom": 0, "magnetic_order": "none"}, "notes_on_the_results": {"notes": ["The holes are so heavy that they may hop rather than move in bands, which the calculation assumes.", "The bands are r²SCAN's, corrected by a fit to HSE06's own levels at 44 k-points. Near the edges the fit misses a point that is left out of it by about 2 meV, on average.", "The bands have a gap of 8.33 eV, against a gap of 6.55 eV in r²SCAN with spin–orbit coupling.", "Within 0.3 eV of their top, the valence bands have maxima at Γ (one valley), at the zone-boundary point k = (0, 1, 0.5) (one valley, 0.06 eV lower), at Γ (one valley, 0.11 eV lower) and at a point near k = (0.01, 0.26, 0) (2 valleys, 0.26 eV lower). Here k is in the reciprocal axes of the conventional cell. Valleys with a barrier of under 15 meV between them count as one.", "The values without an axis are for grains of all orientations side by side. It can conduct under 5% as well along c as it does at best, so the coefficient there is of little use.", "The highest power factor is sought among the dopings of 10¹⁷ to 10²¹ per cm³ that give the coefficient the carriers' own sign, and leave the Fermi level within 0.5 eV of the gap. At 300, 600 and 900 K it is still rising at one of those limits."]}, "run_times": {"this_property": ["r²SCAN+SOC single point with band energies, 4 runs (10 atoms, 72 k-points): from 7 s (bands at 12 k-points) to 20 s (bands at 97 k-points) on 16 vCPUs, summing to 48 s.", "Gaussian-process model of a hybrid's correction to the bands, 3 runs: 2 s each on 4 vCPUs (AMD EPYC), summing to 6 s.", "HSE06+SOC single point with band energies, 2 runs (10 atoms, 45 k-points, light settings): 63 s (bands at 18 k-points) and 72 s (bands at 14 k-points) on 16 vCPUs (Intel Xeon).", "BoltzTraP2, band interpolation and Boltzmann transport (10 atoms, 14 bands, 199 irreducible k-points): 6 s on 4 vCPUs (AMD EPYC).", "BoltzTraP2, band interpolation and search for valleys (10 atoms, 14 bands, 199 irreducible k-points): 3 s on 4 vCPUs (AMD EPYC).", "Together these used 50 vCPU-minutes."]}}